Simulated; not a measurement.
{"formula": "Zr4AuZn5", "space_group": "C2/m", "property": "orbital make-up of the electronic states", "method": {"name": "r²SCAN, with Löwdin's projections of the states", "program": "our DFT code", "known_error": "In our tests on 61 crystals, our DFT code and VASP agreed within 0.05 eV on a centre and 1 point on a share nine times in ten, but another choice of orbitals often changes a share by 10 to 60% of itself, and typically moves a centre by 0.1 eV, or by 0.3 for an early metal's d and 0.7 for a metal's p."}, "notes": ["Our DFT code projects the states on free atoms' orbitals, made orthogonal by Löwdin's method, and our own script averages over energy, so counts and shares are approximate.", "A shell's centre is the mean energy of the middle 80% of its filled states, over all its element's atoms, and its marks are the means around their 10% and 90% points. Its count includes its share of the bonds, so a formally empty shell has one too.", "In our tests against measurement (in arXiv:1505.05245 and arXiv:2007.11150), r²SCAN put the d states of Zn and Cd 1.6 to 3.2 eV too high.", "Energies are from the Fermi level, and states are counted down to −12 eV, or −17 for Zr 4d and Zn 3d. A shell may have gaps between its marks, so its centre is a mean and needn't be a level. Weight in a distant band can pull a mark far out, and the centre too.", "Densities of states are of both spins, and are converged to about 5%, except beside narrow peaks and in dips. Those at the Fermi level are averaged over about 0.1 eV, so beside a steep edge they take in its tail.", "The rest of the states lies in shells that aren't named, such as most elements' outer s, or in no orbital, as between the atoms. Most metals' empty p shells aren't projected on, so their neighbours' counts and shares take in part of that weight.", "These states are calculated without spin–orbit coupling, which would split Au 5d."], "values": {"filled_shells": {"Zr 4d": {"electrons_per_atom": 3.5, "centre_eV": -1.65, "lower_mark_eV": -5.3, "upper_mark_eV": -0.3}, "Au 5d": {"electrons_per_atom": 9.6, "centre_eV": -4.92, "lower_mark_eV": -6.3, "upper_mark_eV": -3.6}, "Zn 3d": {"electrons_per_atom": 9.9, "centre_eV": -7.36, "lower_mark_eV": -7.7, "upper_mark_eV": -6.9}}, "states_at_the_fermi_level_per_eV_per_atom": 0.56, "mean_states_per_eV_per_atom_in_ranges_from_the_fermi_level": {"−1.5 to 0 eV": 0.76, "−0.3 to 0 eV": 0.67, "0 to 0.3 eV": 0.59, "0 to 1.5 eV": 0.53}, "shares_at_the_fermi_level_percent": {"Zr 4d": 75, "Au 5d": 2, "Zn 3d": 2, "the rest": 21}, "states_at_the_fermi_level_per_eV_per_atom_of_its_element": {"Zr 4d": 1.05, "Au 5d": 0.1, "Zn 3d": 0.018}}, "structure": {"cell": {"a": 15.123, "b": 4.211, "c": 5.657, "beta": 96.83}, "sites": [["Zr", "4i", 0.1847, 0, 0.3617], ["Zr", "4i", 0.3886, 0, 0.2379], ["Au", "2a", 0, 0, 0], ["Zn", "2c", 0, 0, 0.5], ["Zn", "4i", 0.2377, 0, 0.8713], ["Zn", "4i", 0.4262, 0, 0.7519]], "relaxed_in": "r²SCAN", "starting_structure": "a calculated one from the Alexandria database"}, "ground_state": {"method": "r²SCAN", "program": "our DFT code", "energy_above_hull_meV_per_atom": 76, "magnetic_order": "none"}, "notes_on_the_results": {"notes": ["Within 1.5 eV of the Fermi level the density of states, per eV and atom and averaged over about 0.1 eV, is highest (1.03) at −0.65 eV. It stays above half of that from −1.68 to +0.78 eV, which reaches beyond those 1.5 eV. Within 1.5 eV of the Fermi level it is lowest (0.34) at +1.15 eV."]}, "run_times": {"this_property": ["Our DFT code, r²SCAN single point with density of states (10 atoms, 567 k-points, 3,072-point k-mesh for the density of states): 70 s on 16 vCPUs (AMD EPYC)."]}}